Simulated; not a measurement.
{"formula": "SrScIn2", "space_group": "P4/mmm", "property": "electric field gradients and quadrupole couplings", "method": {"name": "r²SCAN", "program": "dft", "known_error": "In our tests on 74 crystals, 83 quadrupole couplings of various elements lay typically 10% from the measured ones, and within 25% four times in five, though small ones can be far off."}, "notes": ["The gradients are for atoms at rest. Vzz is the tensor's principal value of largest size. A coupling is the size of eQVzz/h, for the isotope's tabulated quadrupole moment Q (Stone, IAEA, INDC(NDS)-0833, 2021).", "Spin–orbit coupling is left out, which can move the gradients at and beside In. In our tests it moved some heavy elements' by next to nothing, and Bi's in Bi₂Se₃ by over half."], "caution": "Some of these results are doubtful; see the notes after them.", "structure": {"cell": {"a": 4.897, "c": 4.529}, "sites": [["Sc", "1a", 0, 0, 0], ["Sr", "1c", 0.5, 0.5, 0], ["In", "2e", 0, 0.5, 0.5]], "relaxed_in": "r²SCAN", "starting_structure": "a guess, made by putting other elements into a known structure and scaling its cell"}, "values": {"sites": {"Sc": {"Vzz_1e21_V_per_m2": -1.05, "asymmetry": 0.0, "isotope": "45Sc", "quadrupole_coupling_size_MHz": 5.57, "highest_NQR_line_MHz": 1.19}, "Sr": {"Vzz_1e21_V_per_m2": -1.47, "asymmetry": 0.0, "isotope": "87Sr", "quadrupole_coupling_size_MHz": 10.8, "highest_NQR_line_MHz": 1.8}, "In": {"Vzz_1e21_V_per_m2": -13.7, "asymmetry": 0.32, "Vzz_axis": "along c", "isotope": "115In", "quadrupole_coupling_size_MHz": 256, "highest_NQR_line_MHz": 42.3}}}, "ground_state": {"method": "r²SCAN", "program": "dft", "energy_above_hull_meV_per_atom": 197, "magnetic_order": "none"}, "notes_on_the_results": {"notes": ["By Löwdin's projections, In's p orbital along the axis of Vzz holds 0.93 electrons, and the two across it 0.69 each on average. These counts move charge from anions to cations, so they compare only between sites with like neighbours, and to about 0.03 electron. In our tests such counts followed large changes of a gradient, but not always those of about 10%.", "At Sc and Sr, a coarser mesh of k-points may change the gradient by up to a quarter, or by 0.04 × 10²¹ V/m² where it is small.", "The remaining notes are on the crystal's structure and ground state.", "Started from a learned potential's guess instead, DFT relaxes the crystal into another form, with space group P4/mmm and 27.37 Å³ per atom, which is 6 meV per atom lower, and which the energy above the hull doesn't count."]}, "run_times": {"this_property": ["r²SCAN single point with electric field gradients (4 atoms, 9,248 k-points): 21 s on 16 vCPUs (Intel Xeon).", "r²SCAN single point with electric field gradients (4 atoms, 3,456 k-points): 14 s on 4 vCPUs (AMD EPYC).", "r²SCAN single point (4 atoms, 1,936 k-points): 39 s on 4 vCPUs (Intel Xeon).", "Together these used 9.1 vCPU-minutes."]}}